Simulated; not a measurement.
{"material": "amorphous Si₆₄H₃₆ at 1.839 g/cm³", "family": "covalent amorphous films", "design": {"base": "Si", "second": "H", "second_percent": 36, "third": null, "third_percent": 0, "fourth": null, "fourth_percent": 0, "packing": 86}, "nominal_atomic_percent": {"H": 36.0, "Si": 64.0}, "method": "One cell of this glass, which learned potentials quenched from the melt and DFT then relaxed. One cell's values scatter about the glass's. Springs hindered gas molecules from forming while it was hot, and where there is Si they also hinder any O from bonding to C or H. The density is an input. So fast a quench leaves far more dangling bonds than a real film has, and the composition may really crystallise or unmix. VASP then calculated the cells in r²SCAN+rVV10 at one k-point, without spin. A cell counts as relaxed if no force is over 0.15 eV/Å. A learned potential proposes how the ions follow a strain or a field, and directions in which it slides are pinned. That can leave one cell's modulus a fifth too high. The moduli are Voigt's averages, an upper bound. Neighbours are counted within 0.4 Å of the sum of their covalent radii but not across four-membered rings, and their means are over the atoms other than hydrogen. The mean bond length averages each kind of bond's median, and leaves out bonds to hydrogen. The formation energy is from the elements' crystals and molecules, whose runs had their own cutoff and k-meshes, with no correction. The electrons' responses are plain r²SCAN's. The spectrum is of independent electrons on a finer mesh, with the empty bands raised by HSE06's shift. The index is at 633 nm, from ε∞ in a finite field, with that spectrum's dispersion. A defect's absorption can pull a cell's index below √ε∞.", "check_against_measurements": {"summary": "Against measurements on deposited films, at their measured densities, this method's mean error, and its root-mean-square error in a change, were: Young's modulus 15% high and 31% (9 cases, and 4 with no value); index 31% high and 76% (10 cases, and 7 with no value); dielectric constant κ 4% low and 23% (13 cases, and 1 with no value). Over amorphous materials of all sorts, they were 1% high and 2% for 50 bond lengths, and 1% high and 13% for 53 coordination numbers. The index did no better than predicting no change. No formation energy or thermal conductivity was compared.", "properties": {"Young's modulus": {"bar": "missed, with an error in a change of 31%, against a bar of 22% and 143% for predicting no change", "least_change_taken_as_resolved": "37%"}, "dielectric constant κ": {"bar": "missed, with an error in a change of 23%, against a bar of 15% and 40% for predicting no change", "least_change_taken_as_resolved": "27%"}, "mean bond length": {"bar": "missed, with an error in a change of 2.7% among films, against a bar of 2% and 22% for predicting no change", "least_change_taken_as_resolved": "4%"}, "mean coordination number": {"bar": "missed, with an error in a change of 13% (15% among films), against a bar of 10% and 69% for predicting no change", "least_change_taken_as_resolved": "17%"}}, "failed": {"refractive index": "an error in a change of 76%, against a bar of 3.5% and 18% for predicting no change"}}, "atoms_in_the_cell": {"H": 48, "Si": 86}, "density_g_per_cm3": 1.839, "youngs_modulus_gpa": 58.952, "mean_coordination": 4.0, "mean_bond_length_angstrom": 2.342, "formation_energy_ev_per_atom": 0.159, "pressure_gpa": 0.55, "bulk_modulus_gpa": 39.941, "shear_modulus_gpa": 23.505, "failures": [], "structure_from_the_learned_potential": {"cubic_cell_side_angstrom": 13.054, "positions_angstrom": {"H": [[3.275, 6.396, 4.39], [8.067, 9.296, 6.951], [8.915, 1.397, 0.1], [9.212, 4.98, 9.47], [12.431, 3.224, 5.895], [12.626, 2.546, 11.314], [0.618, 8.748, 6.316], [2.01, 6.963, 6.321], [3.521, 5.309, 7.178], [7.808, 7.001, 7.721], [5.82, 11.19, 5.501], [0.984, 4.133, 3.342], [3.571, 8.077, 7.486], [9.948, 5.285, 11.672], [10.991, 6.32, 5.184], [6.104, 4.79, 4.42], [0.674, 1.372, 5.327], [1.113, 6.467, 3.936], [6.691, 6.139, 2.269], [1.084, 10.13, 7.634], [3.636, 3.096, 6.178], [7.482, 9.285, 9.658], [11.37, 2.629, 0.502], [12.129, 8.163, 9.723], [11.272, 8.381, 7.153], [10.712, 4.036, 7.329], [1.937, 4.715, 5.448], [10.454, 1.541, 11.264], [3.079, 3.842, 4.047], [5.799, 5.772, 7.311], [7.699, 7.337, 5.405], [8.078, 4.45, 1.587], [10.407, 12.414, 0.786], [8.512, 1.032, 3.909], [10.371, 0.363, 2.934], [7.65, 4.348, 6.292], [12.784, 6.293, 8.411], [9.09, 7.52, 10.621], [10.152, 4.679, 1.986], [1.926, 0.931, 2.944], [11.085, 4.058, 9.93], [11.938, 1.125, 4.523], [10.107, 4.406, 4.379], [5.417, 7.324, 4.303], [7.639, 4.96, 12.615], [6.811, 9.435, 4.611], [9.672, 12.595, 9.099], [10.761, 6.444, 9.666]], "Si": [[3.536, 5.874, 12.978], [12.085, 3.457, 7.324], [8.029, 2.902, 6.202], [8.855, 10.435, 7.512], [11.849, 1.409, 10.759], [12.827, 5.839, 0.942], [5.909, 8.767, 1.008], [12.958, 10.719, 8.33], [9.258, 11.461, 0.764], [12.995, 5.459, 11.758], [1.046, 13.045, 5.722], [0.496, 8.017, 1.311], [3.338, 0.105, 5.423], [8.668, 8.298, 11.817], [7.536, 0.001, 4.347], [4.312, 1.84, 6.602], [10.04, 9.536, 1.774], [9.406, 10.507, 11.61], [10.996, 5.357, 10.633], [5.363, 10.697, 11.713], [10.801, 10.971, 5.213], [11.772, 10.509, 11.812], [3.775, 2.333, 12.442], [3.463, 3.398, 10.379], [9.05, 12.291, 6.087], [2.03, 12.149, 11.242], [0.511, 5.037, 8.213], [9.765, 0.583, 8.021], [9.456, 3.077, 4.22], [0.332, 7.689, 3.603], [8.054, 2.164, 8.484], [6.773, 6.153, 8.369], [2.516, 10.724, 2.487], [3.402, 0.92, 3.235], [7.61, 1.466, 0.826], [5.398, 7.264, 9.956], [6.341, 8.545, 11.748], [12.936, 9.331, 10.174], [3.825, 8.701, 8.816], [3.202, 9.654, 4.509], [4.131, 1.645, 8.94], [1.47, 4.549, 10.262], [8.044, 10.676, 9.646], [0.959, 9.383, 5.023], [2.156, 5.536, 6.655], [2.659, 0.393, 13.034], [4.274, 11.021, 8.311], [4.03, 7.531, 3.817], [11.158, 7.155, 3.959], [6.246, 1.802, 5.268], [3.879, 3.204, 2.972], [11.103, 9.866, 7.219], [12.943, 11.422, 4.481], [6.028, 11.834, 9.744], [7.787, 8.356, 4.331], [2.102, 8.61, 10.374], [0.425, 0.333, 0.807], [0.614, 12.906, 7.996], [4.389, 11.147, 5.922], [12.818, 12.58, 11.751], [0.312, 11.492, 2.2], [10.729, 6.039, 1.892], [11.948, 1.397, 8.429], [12.34, 2.238, 1.565], [1.943, 6.546, 11.367], [7.468, 12.422, 1.906], [6.152, 2.085, 12.095], [3.015, 10.125, 11.855], [2.977, 3.87, 0.956], [6.009, 3.496, 3.686], [7.878, 4.338, 9.444], [6.256, 1.125, 9.823], [0.797, 3.99, 1.873], [3.868, 12.356, 1.634], [7.884, 3.224, 2.394], [4.025, 7.571, 1.467], [6.864, 4.258, 11.549], [2.736, 12.751, 9.1], [12.172, 9.835, 0.987], [9.269, 7.534, 0.885], [9.938, 9.16, 4.033], [11.066, 1.583, 3.426], [2.477, 9.115, 0.851], [4.814, 5.275, 11.101], [7.383, 7.458, 2.212], [5.755, 11.17, 0.963]]}}, "structure_relaxed_by_dft": {"cubic_cell_side_angstrom": 13.054, "positions_angstrom": {"H": [[3.24, 6.381, 4.394], [8.054, 9.306, 6.936], [8.948, 1.409, 0.136], [9.218, 4.989, 9.429], [12.397, 3.257, 5.894], [12.635, 2.541, 11.318], [0.619, 8.765, 6.324], [1.997, 6.977, 6.321], [3.533, 5.326, 7.189], [7.83, 6.975, 7.735], [5.844, 11.216, 5.484], [0.978, 4.086, 3.353], [3.601, 8.099, 7.448], [9.931, 5.268, 11.682], [11.005, 6.322, 5.181], [6.092, 4.801, 4.452], [0.703, 1.402, 5.33], [1.123, 6.487, 3.94], [6.679, 6.136, 2.288], [1.08, 10.156, 7.619], [3.618, 3.079, 6.167], [7.472, 9.253, 9.662], [11.347, 2.64, 0.491], [12.123, 8.167, 9.709], [11.29, 8.393, 7.141], [10.691, 4.065, 7.369], [1.941, 4.715, 5.457], [10.441, 1.532, 11.249], [3.067, 3.844, 4.059], [5.792, 5.766, 7.299], [7.679, 7.343, 5.408], [8.094, 4.461, 1.624], [10.425, 12.404, 0.776], [8.525, 1.074, 3.88], [10.352, 0.36, 2.913], [7.652, 4.352, 6.296], [12.802, 6.312, 8.437], [9.097, 7.536, 10.618], [10.178, 4.671, 2.031], [1.904, 0.937, 2.943], [11.081, 4.024, 9.944], [11.952, 1.094, 4.5], [10.095, 4.399, 4.409], [5.402, 7.313, 4.288], [7.69, 4.959, 12.611], [6.774, 9.445, 4.6], [9.727, 12.57, 9.1], [10.743, 6.417, 9.659]], "Si": [[3.524, 5.862, 12.961], [12.071, 3.491, 7.332], [8.028, 2.903, 6.204], [8.841, 10.439, 7.516], [11.848, 1.407, 10.758], [12.84, 5.829, 0.941], [5.902, 8.755, 1.007], [12.952, 10.729, 8.336], [9.255, 11.465, 0.777], [12.992, 5.472, 11.748], [1.044, 0.002, 5.717], [0.494, 8.016, 1.299], [3.335, 0.087, 5.406], [8.663, 8.291, 11.827], [7.556, 0.033, 4.344], [4.3, 1.824, 6.597], [10.019, 9.53, 1.78], [9.384, 10.508, 11.628], [10.987, 5.336, 10.639], [5.35, 10.701, 11.716], [10.815, 10.968, 5.213], [11.758, 10.499, 11.822], [3.795, 2.316, 12.439], [3.493, 3.397, 10.376], [9.064, 12.285, 6.074], [2.027, 12.144, 11.238], [0.517, 5.048, 8.23], [9.801, 0.562, 8.018], [9.452, 3.063, 4.239], [0.34, 7.71, 3.597], [8.09, 2.162, 8.478], [6.767, 6.14, 8.364], [2.509, 10.718, 2.474], [3.389, 0.935, 3.226], [7.626, 1.475, 0.843], [5.395, 7.27, 9.956], [6.337, 8.556, 11.747], [12.932, 9.332, 10.177], [3.823, 8.709, 8.794], [3.208, 9.648, 4.497], [4.156, 1.64, 8.941], [1.483, 4.533, 10.274], [8.032, 10.653, 9.652], [0.962, 9.395, 5.027], [2.16, 5.547, 6.665], [2.66, 0.389, 13.028], [4.286, 11.034, 8.304], [4.007, 7.508, 3.811], [11.164, 7.164, 3.956], [6.237, 1.798, 5.27], [3.871, 3.219, 2.974], [11.091, 9.873, 7.229], [12.944, 11.438, 4.473], [6.036, 11.838, 9.751], [7.771, 8.372, 4.337], [2.103, 8.606, 10.352], [0.42, 0.336, 0.802], [0.615, 12.915, 7.999], [4.409, 11.144, 5.908], [12.809, 12.567, 11.746], [0.302, 11.496, 2.192], [10.743, 6.035, 1.9], [11.962, 1.421, 8.425], [12.321, 2.238, 1.551], [1.93, 6.549, 11.334], [7.456, 12.426, 1.912], [6.17, 2.084, 12.102], [3.011, 10.114, 11.856], [2.973, 3.855, 0.944], [5.996, 3.511, 3.704], [7.89, 4.334, 9.445], [6.284, 1.122, 9.821], [0.799, 3.973, 1.875], [3.866, 12.364, 1.639], [7.877, 3.23, 2.419], [4.016, 7.548, 1.458], [6.887, 4.268, 11.557], [2.745, 12.756, 9.098], [12.151, 9.822, 1.002], [9.268, 7.511, 0.887], [9.926, 9.166, 4.039], [11.062, 1.572, 3.419], [2.48, 9.106, 0.849], [4.832, 5.268, 11.1], [7.382, 7.453, 2.221], [5.739, 11.163, 0.972]]}}, "run_times": ["melt and quenches on learned NEPs in LAMMPS, and an anneal on PET-MAD-S 1.6, 6 runs (133 to 134 atoms): 4,980 to 7,596 s each on 4 vCPUs (AMD EPYC).", "r²SCAN+rVV10 relaxation in VASP, 6 runs (133 to 134 atoms): 266 to 531 s each on 16 vCPUs (AMD EPYC, Intel Xeon).", "r²SCAN response to a field in VASP, 3 runs (133 to 134 atoms): 1,131 to 1,283 s each on 16 vCPUs (AMD EPYC).", "r²SCAN+rVV10 force constants in VASP, 3 runs (133 to 134 atoms): 343 to 881 s each on 16 vCPUs (AMD EPYC, Intel Xeon).", "r²SCAN+rVV10 elastic constants in VASP, 6 runs (133 to 134 atoms): 527 to 1,248 s each on 16 vCPUs (AMD EPYC, Intel Xeon).", "HSE06 levels in VASP, 4 runs (133 to 134 atoms): 91 to 101 s each on 16 vCPUs (AMD EPYC, Intel Xeon).", "r²SCAN optical spectrum in VASP, 4 runs (133 to 134 atoms): 318 to 382 s each on 16 vCPUs (AMD EPYC, Intel Xeon).", "r²SCAN response to a field in VASP, with no result: 62 s on 16 vCPUs (AMD EPYC)."]}